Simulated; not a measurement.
{"material": "amorphous SiO₂/largely crystalline HfO₂ with an oxide layer of 50% La and 50% Pr", "family": "dipole layers between amorphous silica and largely crystalline hafnia", "design": {"dopant": "Pr", "codopant": "La", "share": 50}, "added_cations_1e14_per_cm2": {"La": 3.63, "Pr": 3.63}, "method": "Learned potentials made this structure. NEP89 quenched the two films, and PET-MAD relaxed them, and then, with every mass set to 25 u, melted the middle of the stack at 5000 K, held it at 3200 K for 4.5 ps, cooled it to 1400 K in 9 ps and then to 100 K, and relaxed it. r²SCAN in our DFT code at 500 eV (PAW, Γ point, dipole correction) then relaxed it for up to 12 steps, towards 0.12 eV/Å. Atoms tagged 0 stayed where the potentials put them, and those tagged 2 moved as one body. The undoped stacks' and crystalline oxides' values were calculated beforehand in our DFT code, with the same PAW files. A threshold shift is the vacuum step of a blank, which is the same stack with a layer of HfO₂, less this stack's. The learned potential is poor for open 4f shells, so it melted La in place of Pr, and only the DFT relaxation tells the two apart. There Pr is trivalent, with its 4f electrons held in the core, so their levels are left out of the gap.", "check_against_measurements": "This method missed its check: for six elements, differences between mean shifts were 0.32 V off, where 0.25 was allowed and predicting no change gives 0.44. That supports a large change's direction, and not its size. The other quantities are unchecked. No measured shift was compared for Pr.", "limits": "There is no silicon channel, gate metal or fixed charge, and the layer was put at the interface by hand. The potentials have no explicit long-range electrostatics. PET-MAD's energies favour large dipoles more than r²SCAN's do, so it probably exaggerates differences between layers. The slab's free faces can set its gap. The melt's height is fixed by an assumed volume for each oxide, which the added thickness mostly repeats.", "note": "This is one small glass. Its step scatters from glass to glass by 0.6 to 1.2 V, depending on the layer, so only the mean of many is a prediction. A state's shares are as our DFT code divides it among the atoms, and another division would give other shares.", "caution": "Some of these results are doubtful; see the notes after them.", "zero_of_the_shifts": "The blank only adds HfO₂ to HfO₂, which should shift nothing, yet its vacuum step lies 0.26 ± 0.05 V from that of the stack with no layer, for an unknown cause. So the zero of these shifts is unsure by about that much, and those from the blank were mostly more negative than the measured ones.", "threshold_shift_of_all_cells_V": {"mean": -0.665, "standard_error": 0.074, "cells": 126, "mean_from_the_stack_with_no_layer": -0.4}, "r2SCAN": {"vacuum_step_hafnia_less_silica_eV": 0.004, "slab_gap_eV": 4.066, "highest_filled_state_shares": {"O": 0.95, "Si": 0.0, "Hf": 0.05, "Pr": 0.0, "La": 0.0}, "lowest_empty_state_shares": {"O": 0.59, "Si": 0.08, "Hf": 0.12, "Pr": 0.1, "La": 0.11}, "threshold_shift_V": -1.845, "largest_force_left_eV_per_angstrom": 0.241, "dopants": {"La": {"effective_coordination_number": 5.61, "oxygen_bond_angstrom": 2.456, "share_of_its_oxygens_on_Si": 0.41, "share_of_its_oxygens_on_Hf": 0.64}, "Pr": {"effective_coordination_number": 5.29, "oxygen_bond_angstrom": 2.396, "share_of_its_oxygens_on_Si": 0.44, "share_of_its_oxygens_on_Hf": 0.5}}, "Si_O_Si_bridges": 39, "oxygens_on_one_Si": 18, "O_O_bonds": 0}, "structure_from_the_learned_potentials": {"cell_angstrom": [10.5, 10.5, 30.0], "elements": "O Si O Si O O Si Si O Si O Si O O O O Si O O O O Si Si O O O Si O O O O O Si O O O O Si O O O O Si O O Si Si Si O O O Si O O Si O O O O O O Si Si O O O O O Si Si Si Si O Hf O O Hf O O O Hf Hf O O O Hf O Hf O Hf O O Hf O O O O Hf O O O O O Hf Hf O O Hf Hf O O Hf Hf O Hf O O Hf O O O O O O O O Hf O Hf O Hf O O O O O O Hf O O O Hf Hf Hf Pr La O O O O Pr O Pr O O O Pr O La La La O O O", "tags": "00111000011111000101011110011001010101110110101111110011011000000000001111222222211212111121222212111111212122222222212111122221112212121111211111111111111111111111", "positions_angstrom": [[10.264, 2.8, 5.649], [2.263, 7.018, 7.194], [2.531, 1.991, 16.77], [6.896, 0.879, 17.044], [3.571, 6.612, 11.031], [3.798, 2.827, 8.438], [10.419, 5.594, 7.689], [8.931, 3.667, 6.158], [3.517, 6.931, 6.19], [3.806, 4.512, 12.564], [4.099, 3.784, 11.052], [3.782, 2.518, 10.033], [7.249, 4.647, 12.355], [4.902, 9.191, 10.758], [2.628, 7.058, 8.774], [5.298, 7.05, 8.014], [6.586, 6.3, 8.607], [10.101, 10.333, 14.389], [7.691, 7.498, 8.672], [8.749, 6.377, 10.77], [1.378, 5.684, 7.01], [9.737, 10.495, 15.95], [3.807, 10.339, 13.718], [9.354, 2.613, 10.272], [0.497, 0.097, 11.216], [4.754, 1.205, 6.497], [3.985, 2.627, 6.834], [7.053, 0.194, 10.978], [0.666, 2.262, 12.384], [5.816, 10.239, 8.468], [1.142, 0.468, 6.279], [3.69, 8.696, 13.447], [9.658, 3.0, 8.719], [5.277, 0.417, 13.461], [2.437, 2.69, 6.286], [2.371, 1.838, 10.434], [10.167, 6.987, 8.466], [7.287, 5.904, 11.391], [4.966, 1.436, 10.366], [3.135, 10.425, 15.18], [7.506, 3.908, 5.372], [1.64, 8.394, 10.751], [5.723, 10.423, 10.117], [3.308, 9.922, 7.589], [8.549, 2.036, 12.68], [5.055, 7.336, 6.427], [0.592, 9.424, 10.122], [9.043, 7.396, 9.551], [6.338, 5.696, 10.076], [7.032, 2.414, 16.612], [9.564, 8.807, 10.187], [0.78, 5.442, 12.301], [1.452, 8.335, 6.686], [1.031, 9.946, 8.686], [2.214, 6.947, 10.3], [8.099, 10.408, 16.354], [5.306, 8.948, 6.204], [2.176, 4.694, 12.84], [6.761, 7.261, 12.165], [5.923, 6.235, 5.562], [10.247, 4.506, 8.871], [1.723, 9.815, 7.264], [6.281, 4.722, 6.133], [6.855, 5.044, 7.622], [4.933, 3.802, 6.205], [8.547, 2.899, 7.541], [9.44, 5.187, 6.468], [0.447, 2.175, 8.134], [0.943, 2.064, 6.565], [4.836, 10.209, 7.162], [1.63, 1.18, 11.721], [9.702, 2.842, 11.901], [10.263, 1.318, 16.664], [0.966, 9.009, 18.606], [0.674, 6.378, 24.565], [0.669, 8.82, 24.626], [9.423, 2.432, 24.204], [2.42, 6.427, 22.606], [4.169, 6.377, 24.563], [2.421, 1.179, 22.622], [2.42, 7.673, 24.195], [4.768, 7.685, 12.105], [4.08, 5.031, 20.875], [9.42, 9.152, 22.813], [6.398, 7.04, 16.42], [5.922, 2.432, 24.204], [4.174, 10.493, 21.016], [9.363, 6.181, 20.351], [9.393, 6.457, 16.244], [3.504, 0.275, 17.155], [5.917, 6.431, 22.606], [0.722, 0.213, 21.024], [0.673, 5.014, 23.088], [2.42, 3.897, 22.807], [7.671, 8.82, 24.628], [0.671, 3.576, 24.623], [7.568, 0.028, 21.034], [9.42, 7.675, 24.197], [3.965, 4.28, 17.31], [2.728, 8.887, 17.393], [2.19, 5.926, 18.62], [5.813, 5.136, 18.827], [5.875, 2.888, 20.141], [0.406, 5.816, 17.401], [4.171, 10.266, 23.104], [9.738, 2.25, 19.317], [9.423, 6.427, 22.609], [2.518, 1.026, 20.456], [7.672, 10.268, 23.107], [5.922, 3.902, 22.809], [7.672, 1.134, 24.581], [2.421, 2.429, 24.204], [0.671, 10.266, 23.105], [9.424, 3.898, 22.805], [7.674, 5.014, 23.086], [0.674, 1.132, 24.581], [4.169, 8.818, 24.625], [9.366, 0.637, 20.363], [4.172, 1.132, 24.58], [0.731, 3.928, 16.862], [7.631, 7.371, 19.78], [9.454, 4.966, 18.758], [10.276, 7.308, 18.746], [5.922, 9.156, 22.817], [7.674, 3.576, 24.619], [5.921, 1.183, 22.622], [5.92, 7.674, 24.195], [4.611, 5.814, 13.107], [5.856, 0.951, 20.35], [9.613, 9.778, 19.021], [4.17, 5.013, 23.088], [2.42, 9.152, 22.814], [7.729, 5.076, 20.955], [9.422, 1.178, 22.623], [1.84, 8.37, 20.219], [7.669, 6.379, 24.559], [10.45, 9.14, 16.605], [4.179, 3.664, 19.205], [0.704, 5.558, 20.974], [7.142, 0.878, 18.692], [4.17, 3.575, 24.62], [0.846, 2.302, 17.975], [2.512, 6.552, 20.462], [6.004, 6.326, 20.401], [8.176, 8.124, 17.574], [4.217, 6.757, 17.383], [2.695, 0.52, 12.699], [4.221, 1.4, 18.954], [8.236, 8.292, 14.198], [10.016, 4.408, 12.285], [2.712, 3.848, 15.467], [1.124, 5.849, 10.75], [6.231, 2.308, 12.481], [5.493, 0.085, 16.832], [0.474, 6.715, 13.219], [1.747, 0.441, 18.64], [7.645, 6.298, 14.611], [1.916, 6.325, 15.971], [8.551, 9.796, 12.68], [1.297, 8.2, 14.771], [7.665, 3.546, 18.572], [2.256, 2.88, 19.702], [4.436, 7.359, 19.692], [4.254, 3.324, 13.59]]}, "structure_after_r2SCAN": {"cell_angstrom": [10.5, 10.5, 30.0], "elements": "O Si O Si O O Si Si O Si O Si O O O O Si O O O O Si Si O O O Si O O O O O Si O O O O Si O O O O Si O O Si Si Si O O O Si O O Si O O O O O O Si Si O O O O O Si Si Si Si O Hf O O Hf O O O Hf Hf O O O Hf O Hf O Hf O O Hf O O O O Hf O O O O O Hf Hf O O Hf Hf O O Hf Hf O Hf O O Hf O O O O O O O O Hf O Hf O Hf O O O O O O Hf O O O Hf Hf Hf Pr La O O O O Pr O Pr O O O Pr O La La La O O O", "tags": "00111000011111000101011110011001010101110110101111110011011000000000001111222222211212111121222212111111212122222222212111122221112212121111211111111111111111111111", "positions_angstrom": [[10.264, 2.8, 5.649], [2.263, 7.018, 7.194], [3.231, 2.372, 16.613], [7.56, 1.217, 16.844], [3.658, 6.717, 11.026], [3.798, 2.827, 8.438], [10.419, 5.594, 7.689], [8.931, 3.667, 6.158], [3.517, 6.931, 6.19], [3.909, 4.44, 12.43], [4.19, 3.797, 10.906], [3.819, 2.473, 10.004], [7.372, 4.591, 12.298], [5.127, 9.146, 10.788], [2.628, 7.058, 8.774], [5.298, 7.05, 8.014], [6.586, 6.3, 8.607], [10.592, 10.641, 14.177], [7.691, 7.498, 8.672], [8.801, 6.384, 10.758], [1.378, 5.684, 7.01], [10.38, 10.862, 15.752], [4.063, 10.415, 13.62], [9.358, 2.578, 10.258], [0.569, 0.07, 11.218], [4.754, 1.205, 6.497], [3.985, 2.627, 6.834], [7.202, 0.316, 10.831], [0.743, 2.246, 12.315], [5.816, 10.239, 8.468], [1.142, 0.468, 6.279], [3.913, 8.755, 13.449], [9.658, 3.0, 8.719], [5.532, 0.424, 13.233], [2.437, 2.69, 6.286], [2.415, 1.806, 10.408], [10.167, 6.987, 8.466], [7.364, 5.903, 11.424], [4.997, 1.395, 10.34], [3.581, 10.699, 15.107], [7.506, 3.908, 5.372], [1.609, 8.344, 10.768], [5.831, 10.421, 10.108], [3.308, 9.922, 7.589], [8.651, 2.045, 12.699], [5.055, 7.336, 6.427], [0.606, 9.402, 10.114], [9.046, 7.415, 9.546], [6.365, 5.77, 10.118], [7.742, 2.748, 16.418], [9.567, 8.837, 10.156], [0.902, 5.305, 12.24], [1.452, 8.335, 6.686], [1.031, 9.946, 8.686], [2.281, 6.939, 10.311], [8.742, 10.706, 16.166], [5.306, 8.948, 6.204], [2.288, 4.554, 12.739], [6.91, 7.198, 12.332], [5.923, 6.235, 5.562], [10.247, 4.506, 8.871], [1.723, 9.815, 7.264], [6.281, 4.722, 6.133], [6.855, 5.044, 7.622], [4.933, 3.802, 6.205], [8.547, 2.899, 7.541], [9.44, 5.187, 6.468], [0.447, 2.175, 8.134], [0.943, 2.064, 6.565], [4.836, 10.209, 7.162], [1.725, 1.144, 11.723], [9.782, 2.816, 11.866], [10.916, 1.695, 16.43], [1.715, 9.358, 18.48], [1.408, 6.723, 24.365], [1.402, 9.164, 24.426], [10.157, 2.776, 24.003], [3.153, 6.772, 22.406], [4.903, 6.721, 24.363], [3.154, 1.524, 22.422], [3.153, 8.018, 23.995], [4.924, 7.661, 12.154], [4.822, 5.368, 20.69], [10.154, 9.497, 22.613], [7.252, 7.271, 16.208], [6.656, 2.776, 24.004], [4.887, 10.849, 20.812], [10.089, 6.526, 20.156], [10.286, 6.882, 16.017], [4.166, 0.617, 16.984], [6.651, 6.776, 22.405], [1.461, 0.555, 20.817], [1.406, 5.359, 22.888], [3.154, 4.242, 22.606], [8.405, 9.164, 24.428], [1.405, 3.921, 24.422], [8.291, 0.392, 20.838], [10.154, 8.02, 23.996], [4.751, 4.658, 17.102], [3.525, 9.219, 17.412], [2.969, 6.201, 18.452], [6.544, 5.492, 18.64], [6.587, 3.234, 19.955], [1.209, 6.13, 17.286], [4.904, 10.611, 22.904], [10.43, 2.588, 19.117], [10.157, 6.772, 22.409], [3.239, 1.414, 20.265], [8.406, 10.612, 22.906], [6.656, 4.247, 22.609], [8.406, 1.479, 24.381], [3.155, 2.774, 24.004], [1.404, 10.611, 22.905], [10.158, 4.242, 22.604], [8.408, 5.358, 22.885], [1.408, 1.477, 24.381], [4.902, 9.163, 24.424], [10.093, 0.978, 20.182], [4.906, 1.477, 24.38], [1.385, 4.263, 16.67], [8.363, 7.714, 19.562], [10.137, 5.338, 18.536], [11.024, 7.651, 18.564], [6.656, 9.501, 22.616], [8.408, 3.921, 24.419], [6.655, 1.528, 22.422], [6.654, 8.019, 23.995], [4.627, 5.754, 13.058], [6.567, 1.299, 20.16], [10.324, 10.107, 18.862], [4.904, 5.358, 22.887], [3.153, 9.497, 22.613], [8.462, 5.424, 20.755], [10.155, 1.523, 22.423], [2.524, 8.67, 20.089], [8.403, 6.724, 24.359], [11.103, 9.533, 16.446], [4.892, 4.019, 18.989], [1.43, 5.885, 20.764], [7.8, 1.185, 18.479], [4.904, 3.92, 24.42], [1.532, 2.623, 17.763], [3.256, 6.875, 20.293], [6.744, 6.671, 20.211], [8.987, 8.452, 17.391], [4.974, 7.135, 17.201], [2.85, 0.478, 12.623], [4.921, 1.779, 18.768], [9.164, 8.4, 13.941], [10.075, 4.369, 12.2], [3.383, 4.277, 15.362], [1.246, 5.777, 10.713], [6.355, 2.35, 12.249], [6.14, 0.477, 16.564], [0.523, 6.482, 13.231], [2.438, 0.807, 18.454], [8.496, 6.416, 14.473], [2.595, 6.648, 15.805], [8.791, 10.07, 12.648], [1.297, 8.236, 14.528], [8.372, 3.87, 18.408], [2.962, 3.252, 19.498], [5.165, 7.7, 19.521], [4.435, 3.243, 13.395]]}, "notes_on_the_results": {"known_limit": "Where our DFT code holds a lanthanide's 4f shell in the core, it uses pslibrary's PAW files with an added f projector. That projector was set by agreement with VASP, so a repeat in VASP isn't wholly independent. "}, "run_times": ["melt and quench of 2 cells with the learned potential PET-MAD, 64 runs (164 atoms): 2,612 to 6,873 s each on 4 vCPUs (AMD EPYC, Intel Xeon).", "r²SCAN relaxation in our DFT code, 126 runs (164 atoms): 172 to 1,145 s each on 16 vCPUs (AMD EPYC, Intel Xeon).", "HSE06 single point in our DFT code, 4 runs (164 atoms): 485 to 807 s each on 16 vCPUs (AMD EPYC, Intel Xeon)."]}